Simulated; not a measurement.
{"formula": "Ti4V2Mo", "space_group": "R-3m", "property": "optical response and colour of a metal", "method": {"name": "r²SCAN", "program": "dft", "known_error": "In our tests on 21 metals, its reflectance near 633 nm missed the measured one by 4 percentage points in the median, but by 19 to 28 in copper, TiN and AuAl₂, and in an earlier test by 38 in VN."}, "notes": ["The spectrum is that of independent particles, without local fields or spin–orbit coupling. The free electrons' damping isn't calculated, but taken as 0.1 eV. The transitions between bands are smeared by 0.1 eV, and their lifetimes, which would smooth peaks and dips, are left out.", "A reflectance is a flat surface's at normal incidence, and the colour is that of its mirror reflection in daylight. They and ε are means over polarisations. The film is free-standing and has that mean ε, and the sunlight is AM1.5G. The sphere is far smaller than the wavelength, and a value for a range is a mean over photon energy.", "These are the figures of the magnetic order that is given, and can change much with that order. The plasma energy and colour can be far off if the moments are false.", "The lowest plasmon is taken as the first energy at which ε₁ rises through zero with an ε₂ under 2, or under 5 if that zero is sharp. The strongest peak of energy loss can lie far higher. Over 8 eV ε₁ often grazes zero, so the plasmon can be many eV wide, and another zero could have counted. Its energy hasn't been tested against measurement.", "The remaining notes are on the crystal's structure and ground state.", "r²SCAN can give a metal moments that are too large, or that the real one lacks, and can choose the wrong order."], "structure": {"cell": {"a": 4.37, "c": 20.333}, "sites": [["Ti", "6c", 0, 0, 0.2896], ["Ti", "6c", 0, 0, 0.4332], ["V", "6c", 0, 0, 0.1449], ["Mo", "3a", 0, 0, 0]], "relaxed_in": "r²SCAN", "starting_structure": "a calculated one from the Alexandria database"}, "values": {"unscreened_plasma_energy_of_free_electrons_eV": 3.04, "least_unscreened_plasma_energy_over_polarisations_eV": 2.97, "polarisation_of_plasmon_and_onset": "none, as they are those of the mean ε", "lowest_plasmon_eV": 9.85, "interband_onset_eV": null, "reflectance_percent": {"450 nm": 49, "550 nm": 52, "633 nm": 55, "650 nm": 57}, "permittivity_at_633_nm": {"ε1": -1.8, "ε2": 19}, "interband_ε2": {"0.5 eV": 115, "0.75 eV": 72, "1 eV": 56, "1.25 eV": 42, "1.5 eV": 32, "2 eV": 19, "3 eV": 18, "5 eV": 9.1}, "plasmonic_quality_−ε1/ε2_at_633_nm": 0.1, "colour_CIELAB": {"L*": 77, "a*": 2, "b*": 3, "C*": 3}, "sunlight_absorbed_by_an_opaque_piece_percent": 39, "daylight_through_a_10_nm_film_percent": 24, "width_of_hyperbolic_range_eV": 0.0, "absorption_of_a_small_sphere_in_water_um2_per_um3": {"400 to 700 nm": 14, "700 to 1350 nm": 4.0}, "mean_interband_ε2_from_800_to_2500_nm": 58}, "ground_state": {"method": "r²SCAN", "program": "dft", "energy_above_hull_meV_per_atom": 28, "magnetic_order": "antiferromagnetic"}, "notes_on_the_results": {"notes": ["The free electrons' plasma energy is 3.04 eV (3.0 across c and 3.2 along c). The mean ε₁ first rises through zero at 0.27 eV, but with an ε₂ of 161 that is too damped to count as a plasmon. The lowest zero that is sharp, or has little loss, is the plasmon at 9.85 eV.", "Up to 8 eV, the mean ε₂ of the transitions between bands has local peaks of 22 at 3.8 eV and 4.7 at 7.1 eV. It is already over 1 at 0.3 eV, the lowest energy that is looked at, so no onset is given. A clear window, in which it stays under 1 just above the plasmon, is looked for only where the plasmon lies under 5 eV.", "The absorption of a small sphere of it in water has no strong, clear peak between 0.5 and 5 eV, but rises to 45 μm² per μm³ by 5 eV. The sphere's plasmon needs ε₁ near −3.5 and a small ε₂.", "From 1.98 eV to 2.30 eV, ε₁ is negative for one polarisation and positive for another, and that is the widest of several such stretches. But to count as hyperbolic it has to be larger in size than ε₂ in both, and no such range is 0.05 eV wide. Within that stretch it comes nearest at 2.12 eV, where ε is 0.91 + 22i across c and −1.8 + 14i along c."]}, "run_times": {"this_property": ["r²SCAN single point with independent-particle optics (7 atoms, 864 k-points, 116 bands, k·p interpolation between the k-points, spin-polarised): 8.0 min on 4 vCPUs (Intel Xeon)."]}}